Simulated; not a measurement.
{"formula": "La3Ni3Ru", "space_group": "C2/m", "property": "plasma frequency and Fermi velocity", "method": {"name": "r²SCAN", "program": "The DFT code and BoltzTraP2 26.3.1", "known_error": "In our tests on 28 metals, its plasma frequencies missed the measured ones by 13% in the median and were mostly too high, most of all in the magnets Fe and FeSn, at 1.7 and 2.6 times the measured."}, "notes": ["BoltzTraP2 interpolated the bands from 4591 irreducible k-points. The sums over the Fermi surface are at 300 K, without spin–orbit coupling. The plasma frequency is Drude's, unscreened. All electrons are taken to have one mean free path λ, which isn't calculated. Correlations that make electrons heavier are left out."], "values": {"plasma_frequency_eV": 1.85, "rms_fermi_velocity_1e5_m_per_s": 1.9, "resistivity_times_mean_free_path_1e-16_ohm_m2": 30.3, "lowest_plasma_frequency_eV": 1.72, "highest_plasma_frequency_eV": 1.96, "resistivity_times_mean_free_path_along_best_axis_1e-16_ohm_m2": 27.6, "resistivity_times_mean_free_path_along_worst_axis_1e-16_ohm_m2": 35.1}, "structure": {"cell": {"a": 10.787, "b": 4.087, "c": 14.531, "beta": 107.25}, "sites": [["La", "4i", 0.0522, 0, 0.274], ["La", "4i", 0.1694, 0, 0.5767], ["La", "4i", 0.3155, 0, 0.9056], ["Ni", "4i", 0.0454, 0, 0.9364], ["Ni", "4i", 0.345, 0, 0.2814], ["Ni", "4i", 0.4614, 0, 0.5717], ["Ru", "4i", 0.4046, 0, 0.134]], "relaxed_in": "r²SCAN", "starting_structure": "a calculated one from the Alexandria database"}, "ground_state": {"method": "r²SCAN", "program": "dft", "energy_above_hull_meV_per_atom": 75, "magnetic_order": "none"}, "notes_on_the_results": {"notes": ["The plasma frequency is 1.96 eV along b, 1.85 at 14° from the normal to the bc plane and 1.72 at 14° from c, with a root mean square of 1.85. On their own k-mesh, these sums have 0.79 states per eV and atom at the Fermi level.", "The resistivity times λ is 27.6 × 10⁻¹⁶ Ω m² at 7° from the normal to the bc plane, 29.0 along b and 35.1 at 7° from c, with a harmonic mean of 30.3."]}, "run_times": {"this_property": ["r²SCAN single point with band energies, 15 runs (14 atoms, 144 k-points): from 17 s (bands at 82 k-points) to 1.8 min (bands at 787 k-points) on 16 vCPUs, summing to 14 min.", "BoltzTraP2, band interpolation and Boltzmann transport, 4 runs (14 atoms, 9 bands): from 2 s (82 irreducible k-points) to 9 s (1,573 irreducible k-points) on 4 vCPUs (AMD EPYC), summing to 16 s.", "BoltzTraP2, band interpolation and Boltzmann transport (14 atoms, 9 bands, 4,591 irreducible k-points): 51 s on 32 vCPUs (Intel Xeon).", "Together these used 4.2 vCPU-hours."]}}